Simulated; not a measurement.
{"formula": "In4GeS4", "space_group": "Pa-3", "property": "vacancy", "of": {"defect": "In vacancy", "site": ["In", "24d", 0.0355, 0.5603, 0.7256], "ends_as": "Ge on In's site beside a vacancy of Ge", "charge": 0}, "method": {"name": "r²SCAN supercell, relaxed in a fixed cell", "program": "dft", "known_error": "In 25 pure metals the vacancy's energy was 0.3 eV from the measured one on average and up to 1.1 eV off, and five vacancies other than O's in compounds with a gap were 0.2 to 1.1 eV too low; no alloy or metallic compound was checked, and of magnetic compounds only two oxides, whose O vacancies were 0.3 and 0.9 eV too high."}, "notes": ["It is in a supercell of 72 atoms that repeats every 12.3 Å.", "In the compound the chemical potential of In is at most its element's, and wherever it is lower, the vacancy costs less by as much.", "Only the neutral defect was calculated, though in a crystal with a gap a charged one may cost less.", "An element's sites are numbered in the order in which the structure lists them.", "The remaining notes are on the crystal's structure and ground state.", "The gap in r²SCAN is typically 20 to 30% too narrow, by our tests."], "structure": {"cell": {"a": 12.304}, "sites": [["In", "8c", 0.2237, 0.2237, 0.2237], ["In", "24d", 0.0355, 0.5603, 0.7256], ["Ge", "8c", 0.1009, 0.1009, 0.1009], ["S", "8c", 0.4234, 0.4234, 0.4234], ["S", "24d", 0.0771, 0.7464, 0.1691]], "relaxed_in": "r²SCAN", "starting_structure": "a measured one from the Crystallography Open Database"}, "values": {"formation_energy_with_its_atom_put_in_its_element_eV": 3.12, "the_same_with_no_atom_moved_eV": 5.03, "element_as": "tetragonal In (space group I4/mmm)", "change_of_net_moment_muB": 1.0}, "ground_state": {"method": "r²SCAN", "program": "dft", "energy_above_hull_meV_per_atom": 0, "magnetic_order": "none"}, "notes_on_the_results": {"notes": ["Of the sites that DFT relaxed, the cheapest is In2.", "Relaxing moves the nearest atoms: 3 S by 0.11 Å inwards on average; 1 Ge by 2.56 Å inwards. One Ge atom moves into the empty site and leaves its own, so the defect is an antisite beside a vacancy of Ge. The distances that shorten by 0.4 Å or more, to under 3.6 Å, are 2 Ge–S from 4.50 to 2.38 Å, 1 Ge–S from 4.40 to 2.41 Å and 1 In–In from 4.19 to 3.05 Å.", "The crystal's gap in r²SCAN is 1.62 eV, and the vacancy leaves 1.0 electrons in it, about 0.5 eV above the valence band. Its empty levels lie down to about 0.1 eV under the conduction band.", "A learned potential (PET-OMat) gave DFT its first guesses. It also pushed the atoms around this vacancy to look for other minima, and found seven low ones. None of those led DFT to a clearly lower form. The potential also relaxed nearby atoms of other elements into the empty site. Only its lowest result was a further starting structure for DFT, with one Ge moved in from 2.6 Å away. That led to the lowest form. A form with the site still empty could persist behind a barrier, which wasn't calculated. Such a starting structure might lower another site too. Such a search can miss a still lower form. Also relaxed: In2 from its first guess, 0.52 eV higher (its largest move is Ge's 1.34 Å and its shortest new contact is Ge–S at 2.44 Å); In2 from a pushed guess, 0.65 eV higher (its largest move is S's 2.26 Å and its shortest new contact is Ge–S at 2.27 Å); In2 from another pushed guess, 0.84 eV higher (its largest move is S's 1.00 Å, its shortest new contact is S–S at 2.10 Å and its highest filled level lies about 0.4 eV above the valence band); In2 from another pushed guess, 0.92 eV higher; In1 from its first guess, 1.30 eV higher; In2 from another pushed guess, 1.37 eV higher; In1 from a pushed guess, 1.48 eV higher; In2 from another pushed guess, 1.51 eV higher. Part of that comparison is only on the relaxation's coarser k-points."]}, "run_times": {"this_property": ["The learned potential PET-OMat, relaxations of a supercell with a vacancy (71 atoms, 2 defect positions): 67 s on 16 vCPUs (Intel Xeon).", "r²SCAN relaxation in a fixed cell, 27 runs (71 atoms, 4 k-points): from 32 s (spin-polarised, 4 steps) to 2.3 min (spin-polarised, 5 steps) on 16 vCPUs, summing to 31 min.", "r²SCAN relaxation in a fixed cell, 2 runs (4 k-points): 2.9 min (71 atoms, 9 steps) and 4.0 min (72 atoms, 6 steps) on 4 vCPUs (Intel Xeon).", "r²SCAN single point, 30 runs (71 atoms, spin-polarised): from 21 s (4 k-points) to 10 min (3×3×3 k-mesh) on 16 vCPUs, summing to 33 min.", "r²SCAN single point, 6 runs (4 k-points): from 27 s (72 atoms) to 9.0 min (71 atoms, spin-polarised) on 4 vCPUs, summing to 25 min.", "Together these used 20 vCPU-hours.", "Its runs, timed or not, include those on the perfect crystal, but not any shared ones behind its element's energy.", "Besides those, the learned potential PET-OMat, relaxations with an atom of another element moved into the empty site: 8 min on 16 vCPUs (Intel Xeon), for 64 vacancies at once."]}}